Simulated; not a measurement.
{"formula": "Ta2PtAl", "space_group": "Immm", "property": "plasma frequency and Fermi velocity", "method": {"name": "r²SCAN", "program": "The DFT code and BoltzTraP2 26.3.1", "known_error": "In our tests on 28 metals, its plasma frequencies missed the measured ones by 13% in the median and were mostly too high, most of all in the magnets Fe and FeSn, at 1.7 and 2.6 times the measured."}, "notes": ["BoltzTraP2 interpolated the bands from 485 irreducible k-points. The sums over the Fermi surface are at 300 K, without spin–orbit coupling. The plasma frequency is Drude's, unscreened. All electrons are taken to have one mean free path λ, which isn't calculated. Correlations that make electrons heavier are left out."], "values": {"plasma_frequency_eV": 5.83, "rms_fermi_velocity_1e5_m_per_s": 6.11, "resistivity_times_mean_free_path_1e-16_ohm_m2": 10.1, "lowest_plasma_frequency_eV": 3.54, "highest_plasma_frequency_eV": 6.8, "resistivity_times_mean_free_path_along_best_axis_1e-16_ohm_m2": 7.75, "resistivity_times_mean_free_path_along_worst_axis_1e-16_ohm_m2": 21.1}, "structure": {"cell": {"a": 3.448, "b": 4.196, "c": 8.941}, "sites": [["Ta", "4i", 0, 0, 0.2469], ["Pt", "2b", 0, 0.5, 0.5], ["Al", "2d", 0.5, 0, 0.5]], "relaxed_in": "r²SCAN", "starting_structure": "a calculated one from the Alexandria database"}, "ground_state": {"method": "r²SCAN", "program": "dft", "energy_above_hull_meV_per_atom": 86, "magnetic_order": "none"}, "notes_on_the_results": {"notes": ["The plasma frequency is 6.80 eV along b, 6.56 along a and 3.54 along c, with a root mean square of 5.83. On their own k-mesh, these sums have 0.56 states per eV and atom at the Fermi level.", "The resistivity times λ is 7.75 × 10⁻¹⁶ Ω m² along b, 8.26 along a and 21.1 along c, with a harmonic mean of 10.1."]}, "run_times": {"this_property": ["r²SCAN single point with band energies, 3 runs (4 atoms, 768 k-points): from 9 s (bands at 202 k-points) to 14 s (bands at 485 k-points) on 4 vCPUs (AMD EPYC), summing to 34 s.", "BoltzTraP2, band interpolation and Boltzmann transport, 2 runs (4 atoms, 4 bands): 8 s (202 irreducible k-points) and 10 s (485 irreducible k-points) on 4 vCPUs (AMD EPYC).", "Together these used 3.5 vCPU-minutes."]}}